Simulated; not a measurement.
{"formula": "Ca2NbO3N", "space_group": "Cmc2_1", "property": "spin–orbit splittings at the band edges", "method": {"name": "r²SCAN with spin–orbit coupling", "program": "dft", "known_error": "In our tests on 11 semiconductors with no atom heavier than tellurium, r²SCAN's split-off energies were typically 5% under the measured ones (in Carrier and Wei, arXiv:cond-mat/0403409), while its gaps are usually too narrow, and its spin splittings have had only one test against measurement (Sakano et al., arXiv:1205.3005)."}, "notes": ["The bands, and so the gap, were made self-consistent with spin–orbit coupling, with no atom moved.", "Coordinates of k are in the reciprocal axes of the conventional cell.", "The remaining notes are on the crystal's structure and ground state.", "In a wide-gap oxide of Ti, V, Nb, Ta, Mo or W, the gap in r²SCAN is typically 0 to 15% below the measured edge of absorption, by our tests."], "structure": {"cell": {"a": 11.104, "b": 6.1, "c": 5.836}, "sites": [["Ca", "8b", 0.148, 0.155, 0], ["Nb", "4a", 0, 0.3088, 0.4592], ["O", "4a", 0, 0.08, 0.7026], ["O", "8b", 0.1695, 0.2167, 0.398], ["N", "4a", 0, 0.4299, 0.1207]], "relaxed_in": "r²SCAN", "starting_structure": "a guess, made by putting other elements into another crystal's structure, and relaxing or resizing it with learned potentials"}, "values": {"r²SCAN_gap_without_the_coupling_eV": 3.54, "r²SCAN_gap_with_the_coupling_eV": 3.49, "valence_top_at": "near k = (0.96, 0.04, 0)", "conduction_bottom_at": "near k = (1, 0.33, 0)", "valence_spin_splitting_meV": 2, "valence_spin_splitting_coefficient_α_eV_Å": "under 0.05", "conduction_spin_splitting_meV": 85}, "ground_state": {"method": "r²SCAN", "program": "dft", "energy_above_hull_meV_per_atom": 2, "magnetic_order": "none"}, "notes_on_the_results": {"notes": ["Without the coupling, neither edge is a threefold level that lies clear of the other bands, so no split-off energy is given.", "Spins at the valence edge: the band's two branches lie 1.5 meV apart. The edge lies 0.049 Å⁻¹ from the zone-boundary point k = (1, 0, 0), where time reversal makes them meet, and under 1 meV higher than the band there. Near that point they have no splitting that is linear in k, or one with a coefficient under 0.05 eV Å. The fit gives about 0.017, which is too small to be resolved here.", "Spins at the conduction edge: the band's two branches lie 85 meV apart, with their spins along [1 0 0]. The edge is a valley away from the k-points at which time reversal makes them meet, so it has no linear coefficient. Of such points the band comes nearest to the edge at the zone-boundary point k = (0.5, 0.5, 0), 106 meV higher, near which its branches part by 2αk, with α of 0.31 eV Å roughly along [1 −3 0] and next to nothing across it."]}, "run_times": {"this_property": ["r²SCAN+SOC single point with band energies (14 atoms, 48 k-points, with a search for the band edges over many further k-points): 65 s on 16 vCPUs (AMD EPYC)."]}}